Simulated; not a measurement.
{"formula": "Ba2MnO4", "space_group": "Pnma", "property": "Bader charges", "method": {"name": "r²SCAN+U (U = 1.7 eV on Mn), with Bader's analysis of the density", "program": "our DFT code", "known_error": "In our tests on over 100 crystals, our DFT code's and VASP's mean charges of an element differed by 0.01 e in the median, and by about 0.3 e at most, in perchlorates, where our DFT code's match a calculation with all the electrons."}, "notes": ["Sites are numbered by element in the order of the structure's list, and are given only where an element's atoms differ by 0.05 e or more.", "A Bader charge is not an oxidation state: in a salt it's usually smaller, and in an alloy it also counts how the atoms share the space.", "Our own script averages the atoms' charges, and gives any maximum of the density on a bond between two like atoms of a non-metal or metalloid to those atoms.", "The remaining notes are on the crystal's structure and ground state.", "In our tests on oxides, the gap in r²SCAN with a U missed measured ones by 0.5 eV on average, and was about as often too wide as too narrow.", "r²SCAN+U can choose the wrong magnetic order, or give one to a crystal that really has none."], "values": {"mean_charges_e": {"Ba": 1.59, "Mn": 1.8, "O": -1.24}, "charges_of_unlike_sites_e": {"O1": -1.31, "O2": -1.27, "O3": -1.19}, "mean_basin_volumes_Å3": {"Ba": 23.4, "Mn": 8.5, "O": 15.3}}, "structure": {"cell": {"a": 7.671, "b": 5.786, "c": 10.495}, "sites": [["Ba", "4c", -0.0003, 0.25, 0.1977], ["Ba", "4c", 0.1417, 0.25, 0.5826], ["Mn", "4c", 0.2119, 0.25, 0.9246], ["O", "4c", 0.3243, 0.25, 0.0789], ["O", "4c", 0.4831, 0.25, 0.6082], ["O", "8d", 0.2014, 0.5, 0.3582]], "relaxed_in": "r²SCAN+U (U = 1.7 eV on Mn)", "starting_structure": "a guess, made by putting other elements into another crystal's structure, and relaxing or resizing it with learned potentials"}, "ground_state": {"method": "r²SCAN+U", "program": "our DFT code", "energy_above_hull_meV_per_atom": 89, "magnetic_order": "antiferromagnetic"}, "notes_on_the_results": {"notes": ["The remaining notes are on the crystal's structure and ground state.", "Another structure of this formula, one from the Materials Project in space group I4/mmm, lies 62 meV per atom below the crystal."]}, "run_times": {"this_property": ["Our DFT code, r²SCAN+U single point with Bader charges (28 atoms, 90 k-points, spin-polarised): 88 s on 16 vCPUs (Intel Xeon)."]}}